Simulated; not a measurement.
{"formula": "Y2Cu2O5", "space_group": "Pna2_1", "property": "magnetic ordering temperature, exchange couplings and magnons", "method": {"name": "r²SCAN fit to collinear orders' energies, with a classical Monte Carlo", "program": "The DFT code and UppASD 6.0.2", "known_error": "Our tests had too few crystals with such spins to give its error."}, "notes": ["The couplings are from the energies of collinear orders, with the relaxed crystal held. 21 runs were made, in cells of up to 72 atoms. The k-meshes have 12 to 24 points.", "The magnons are from linear spin-wave theory without anisotropy.", "This fit gave KCuF₃ five times its measured temperature, so with spins on Cu its temperatures may be far too high.", "The Curie–Weiss temperature is much rougher than an ordering temperature, and can have the wrong sign where couplings compete.", "A coupling's neighbours are the number of such pairs that an atom of its first site has, on average.", "With the same couplings, quantum spins S would have mean-field and Curie–Weiss temperatures (S + 1)/S times as large as these classical ones.", "An element's sites are numbered as they come in the structure.", "The remaining notes are on the crystal's structure and ground state.", "r²SCAN can choose the wrong magnetic order, or give one to a crystal that really has none."], "caution": "The crystal's structure or ground state is in some doubt; see the notes after the results.", "structure": {"cell": {"a": 10.804, "b": 3.506, "c": 12.451}, "sites": [["Y", "4a", 0.0429, 0.2203, 0], ["Y", "4a", 0.2074, 0.2194, 0.3281], ["Cu", "4a", 0.0116, 0.34, 0.7161], ["Cu", "4a", 0.2378, 0.1556, 0.6125], ["O", "4a", 0.075, 0.7264, 0.3545], ["O", "4a", 0.0725, 0.2775, 0.5666], ["O", "4a", 0.1248, 0.3467, 0.1641], ["O", "4a", 0.1754, 0.7234, 0.9743], ["O", "4a", 0.1768, 0.2164, 0.7625]], "relaxed_in": "r²SCAN", "starting_structure": "a measured one from the Crystallography Open Database"}, "values": {"neel_temperature_K": 32, "mean_field_temperature_K": 75, "curie_weiss_temperature_K": 69, "model_keeps_the_order": true, "magnon_bandwidth_meV": 75, "fastest_magnon_speed_km_per_s": 3.1, "slowest_magnon_speed_km_per_s": 1.1, "mean_spins_with_what_they_induce_μB": {"Cu1": 1.0, "Cu2": 1.0}, "chief_couplings": [{"pair": "Cu1–Cu2", "distance_Å": 2.84, "neighbours": 1, "spins": "parallel", "J_meV": 8.3}, {"pair": "Cu1–Cu2", "distance_Å": 3.23, "neighbours": 1, "spins": "parallel", "J_meV": 8.7}, {"pair": "Cu1–Cu2", "distance_Å": 3.98, "neighbours": 1, "spins": "parallel", "J_meV": -0.11}, {"pair": "Cu1–Cu2", "distance_Å": 4.75, "neighbours": 1, "spins": "parallel", "J_meV": 1.3}, {"pair": "Cu1–Cu2", "distance_Å": 5.74, "neighbours": 1, "spins": "opposed", "J_meV": 0.1}, {"pair": "Cu1–Cu2", "distance_Å": 5.89, "neighbours": 1, "spins": "opposed", "J_meV": 0.16}, {"pair": "Cu1–Cu2", "distance_Å": 5.89, "neighbours": 1, "spins": "opposed", "J_meV": 0.02}, {"pair": "Cu1–Cu2", "distance_Å": 6.12, "neighbours": 1, "spins": "opposed", "J_meV": 0.1}, {"pair": "Cu1–Cu1", "distance_Å": 3.51, "neighbours": 2, "spins": "parallel", "J_meV": 0.07}, {"pair": "Cu1–Cu1", "distance_Å": 5.44, "neighbours": 2, "spins": "parallel", "J_meV": 0.09}, {"pair": "Cu1–Cu1", "distance_Å": 6.12, "neighbours": 2, "spins": "parallel", "J_meV": 0.08}, {"pair": "Cu1–Cu1", "distance_Å": 6.33, "neighbours": 2, "spins": "opposed", "J_meV": -0.8}, {"pair": "Cu2–Cu2", "distance_Å": 3.51, "neighbours": 2, "spins": "parallel", "J_meV": 0.02}, {"pair": "Cu2–Cu2", "distance_Å": 5.44, "neighbours": 2, "spins": "parallel", "J_meV": 0.09}, {"pair": "Cu2–Cu2", "distance_Å": 6.1, "neighbours": 2, "spins": "parallel", "J_meV": 0.07}, {"pair": "Cu2–Cu2", "distance_Å": 6.47, "neighbours": 2, "spins": "opposed", "J_meV": -0.32}]}, "ground_state": {"method": "r²SCAN", "program": "dft", "energy_above_hull_meV_per_atom": 31, "magnetic_order": "antiferromagnetic"}, "notes_on_the_results": {"notes": ["They are fitted to E = −Σ J e·e over pairs of unit vectors, so a positive J favours parallel spins. There are 16 couplings, out to 6.5 Å, which take in those of longer bonds. The fit has no separate term for 2 bonds within that reach. The fit misses the energies by 0.01 meV per spin, where those energies span 19 meV per spin.", "All of one atom's couplings add up to: Cu1 +20.0, Cu2 +18.9 meV. In such a sum each counts as positive where it favours this order. In the model, parallel spins lie 0.73 meV per spin above this order, with the structure held.", "In the model this order is stable against every small turn, so no spiral, canting or other order lies lower.", "The remaining notes are on the crystal's structure and ground state.", "Without a U, the gap in r²SCAN of a compound with moments on an open d shell can be several times too narrow."]}, "run_times": {"this_property": ["r²SCAN single point, 21 runs (spin-polarised): from 21 s (36 atoms, 24 k-points) to 91 s (72 atoms, 12 k-points) on 16 vCPUs (AMD EPYC), summing to 15 min.", "UppASD, classical Heisenberg Monte Carlo temperature scan with the model's ground state and spin waves (8 spins and 64 couplings per cell, supercells of some thousands of spins): 26 s on 16 vCPUs (AMD EPYC).", "Together these used 4.1 vCPU-hours."]}}